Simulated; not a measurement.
{"formula": "PtSnSe", "space_group": "Pca2_1", "property": "large polarons", "method": {"name": "r²SCAN, by Fröhlich's model and Feynman's solution of it, from the band masses, the Born charges and the vibrations at Γ", "program": "dft", "known_error": "In our tests on six simple semiconductors and halides, the electrons' coupling lay within 20% of the value that follows from measurements in five (listed by Devreese, arXiv:cond-mat/0004497) and was half of it in CuCl (whose measured phonon we took from memory), and holes, edges of d or f bands and compounds of Pb, Bi or Po weren't tested."}, "notes": ["Spin–orbit coupling is left out. Where an edge is made of the levels of Pt or Sn or Se, other than s levels, it can change that carrier's mass severalfold, and the other values change with the mass.", "Masses are in electron masses, at the polar phonons' energy from each band edge, and α is the Fröhlich coupling. The model leaves out short-range forces, which can trap a carrier whatever its α.", "Here k is in the reciprocal vectors of the cell that is given."], "caution": "Some of these results are doubtful; see the notes after them.", "structure": {"cell": {"a": 6.319, "b": 6.335, "c": 6.297}, "sites": [["Pt", "4a", 0.0009, 0.2457, 0], ["Sn", "4a", 0.1207, 0.6276, 0.1201], ["Se", "4a", 0.1223, 0.1286, 0.3783]], "relaxed_in": "r²SCAN", "starting_structure": "a calculated one from the Materials Cloud three-dimensional crystals database, as copied in the data set Massive Atomic Diversity"}, "values": {"electron_frohlich_coupling": 0.13, "electron_polaron_binding_meV": 2.6, "electron_polaron_mass_m_e": 0.17, "hole_frohlich_coupling": null, "hole_polaron_binding_meV": null, "hole_polaron_mass_m_e": null, "mean_longitudinal_polar_phonon_meV": 20}, "ground_state": {"method": "r²SCAN", "program": "dft", "energy_above_hull_meV_per_atom": 0, "magnetic_order": "none"}, "notes_on_the_results": {"notes": ["ε∞ is 20.44 and ε₀ is 27.0, and 1/ε∞ − 1/ε₀, as a mean over directions, is 0.0119. The longitudinal polar modes that screen most lie between 11 and 27 meV.", "Electrons, at a point near k = (0.4, 0.5, 0.38): the conductivity mass is 0.17, and α uses ⟨√m⟩² = 0.17. Summed over the polar modes, α is 0.13, and with a mean phonon of 20 meV the length √(ħ/2mω) is 33.2 Å. The polaron is bound by 2.6 meV, and its mass is 0.17. Another valley at a point near k = (0, 0.11, 0), 0.13 eV further from the gap, is left out.", "Holes, at a point near k = (0.33, 0.33, 0): the conductivity mass is 0.32, and α uses ⟨√m⟩² = 0.36. Summed over the polar modes, α is 0.19, and with a mean phonon of 20 meV the length √(ħ/2mω) is 23.0 Å. The polaron is bound by 3.8 meV, and its mass is 0.33. With the band's anisotropy, the coupling is taken to add to the polaron's mass as α = 0.22 would in a round band. By direction and band, the masses run from about 0.17 to 0.61 or more, so one mass stands for them only roughly. None of these numbers for the holes counts as a value, since in r²SCAN another valley at a point near k = (0, 0.23, 0), or a flat stretch of the band, lies within 0.05 eV of their edge, and the model leaves that out.", "With so narrow a calculated gap, ε∞ and a light band's mass can be far off, and the polarons' values with them.", "The remaining notes are on the crystal's structure and ground state.", "In r²SCAN, a gap as narrow as this crystal's is often half the real one, or less."]}, "run_times": {"this_property": ["r²SCAN DFPT Γ-point phonons, permittivity and Born charges with their ground state (12 atoms, 150 k-points, 576-point k-mesh for the density and further k-points of its own for the field's response): 5.6 min on 16 vCPUs (AMD EPYC).", "r²SCAN single point with band energies, 2 runs (12 atoms, 96 k-points, bands at 197 k-points): 30 to 33 s each on 16 vCPUs (AMD EPYC).", "r²SCAN single point with band energies, 7 runs (12 atoms, 96 k-points): from 16 s (bands at 1 k-point) to 25 s (bands at 27 k-points) on 4 vCPUs (AMD EPYC), summing to 2.5 min.", "Together these used 1.9 vCPU-hours."]}}